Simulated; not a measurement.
{"formula": "C34H30N2NiO12", "space_group": "P-1", "property": "electric field gradients and quadrupole couplings", "method": {"name": "r²SCAN+rVV10", "program": "our DFT code", "known_error": "In our tests on 74 crystals, none a known magnet or with a U, 83 quadrupole couplings lay typically 10% from the measured ones, but small ones can be far off, and in four salts with nearly degenerate d orbitals Fe's Mössbauer splittings were mostly 1.6 to 3 times too large."}, "notes": ["The gradients are for atoms at rest. Vzz is the tensor's principal value of largest size. A coupling is the size of eQVzz/h, for the isotope's tabulated quadrupole moment Q (Stone, IAEA, INDC(NDS)-0833, 2021). A site's number counts its element's sites in the structure's order.", "The gradient at Ni is less sure than the known error says. In our repeats of gradients over 0.3 × 10²¹ V/m² that passed our other checks, our DFT code's and VASP's sizes differed by over a quarter at 17 of 48 sites of Ni and 12 of 44 of Ir, against 4% of all others.", "The gradients are those of the magnetic state, whose order, uneven filling of the orbitals or slight distortion can give a site a gradient or an asymmetry that the structure's symmetry forbids. Where it makes a site's atoms differ, the largest is given. An NQR line leaves out the hyperfine field of that order, which would split it.", "Our tests had no ²H, and no ¹⁴N in a molecule. Where water or a CH₃, NH₃ or NH₄ group turns, a measured coupling is an average, and can be far smaller.", "The remaining notes are on the crystal's structure and ground state.", "Without a U, the gap in r²SCAN+rVV10 of a compound with moments on an open d shell can be several times too narrow.", "r²SCAN+rVV10 can choose the wrong magnetic order, or give one to a crystal that really has none."], "caution": "Some of these results are doubtful; see the notes after them.", "structure": {"cell": {"a": 9.23, "b": 9.625, "c": 10.187, "alpha": 70.32, "beta": 63.76, "gamma": 89.06}, "sites": [["N", "2i", 0.1467, 0.1342, 0.0302], ["H", "2i", -0.0181, 0.8866, 0.3352], ["H", "2i", 0.012, 0.3069, 0.0173], ["H", "2i", 0.0507, -0.0086, 0.5913], ["H", "2i", 0.2102, 0.8444, 0.919], ["H", "2i", 0.2117, 0.9301, 0.7568], ["H", "2i", 0.2018, 0.4837, 0.0178], ["H", "2i", 0.1728, 0.8938, 0.3857], ["H", "2i", 0.2611, 0.54, 0.2635], ["H", "2i", 0.2713, 0.4196, 0.6965], ["H", "2i", 0.3012, 0.2651, 0.3387], ["H", "2i", 0.2922, -0.0268, 0.0555], ["H", "2i", 0.412, 0.6287, 0.9513], ["H", "2i", 0.4516, 0.8435, 0.6681], ["H", "2i", 0.4889, 0.6967, 0.3025], ["H", "2i", 0.5049, 0.8648, 0.9404], ["Ni", "1a", 0, 0, 0], ["C", "2i", 0.0222, 0.5982, 0.3531], ["C", "2i", 0.0645, 0.7125, 0.1936], ["C", "2i", 0.1282, 0.4219, 0.5129], ["C", "2i", 0.1224, 0.2739, 0.0232], ["C", "2i", 0.1455, 0.5196, 0.3683], ["C", "2i", 0.2298, 0.3731, 0.0217], ["C", "2i", 0.2701, 0.3507, 0.517], ["C", "2i", 0.2783, 0.0879, 0.0447], ["C", "2i", 0.3063, 0.8419, 0.491], ["C", "2i", 0.3302, 0.3597, 0.6185], ["C", "2i", 0.3507, 0.2771, 0.4136], ["C", "2i", 0.3718, 0.3275, 0.0294], ["C", "2i", 0.3913, 0.1788, 0.0463], ["C", "2i", 0.4539, 0.7767, 0.486], ["C", "2i", 0.4652, 0.2955, 0.6186], ["C", "2i", 0.4878, 0.215, 0.4111], ["C", "2i", 0.5045, 0.5746, 0.9784], ["O", "2i", 0.007, 0.1731, 0.8109], ["O", "2i", 0.0024, 0.9203, 0.4071], ["O", "2i", 0.1711, 0.6926, 0.0745], ["O", "2i", 0.2118, 0.945, 0.847], ["O", "2i", 0.2118, 0.878, 0.6011], ["O", "2i", 0.2825, 0.8579, 0.3692]], "relaxed_in": "r²SCAN+rVV10", "starting_structure": "a measured one from the Crystallography Open Database"}, "values": {"sites": {"N": {"Vzz_1e21_V_per_m2": -6.7, "asymmetry": 0.15, "Vzz_axis": "at 59° to its shortest bond (to C)", "isotope": "14N", "quadrupole_coupling_size_MHz": 3.31, "highest_NQR_line_MHz": 2.61}, "H1": {"Vzz_1e21_V_per_m2": 3.35, "asymmetry": 0.15, "isotope": "2H", "quadrupole_coupling_size_MHz": 0.231, "highest_NQR_line_MHz": 0.182}, "H2": {"Vzz_1e21_V_per_m2": 2.76, "asymmetry": 0.08, "isotope": "2H", "quadrupole_coupling_size_MHz": 0.191, "highest_NQR_line_MHz": 0.147}, "H3": {"Vzz_1e21_V_per_m2": 3.66, "asymmetry": 0.12, "isotope": "2H", "quadrupole_coupling_size_MHz": 0.253, "highest_NQR_line_MHz": 0.197}, "H4": {"Vzz_1e21_V_per_m2": 2.83, "asymmetry": 0.13, "isotope": "2H", "quadrupole_coupling_size_MHz": 0.196, "highest_NQR_line_MHz": 0.153}, "H5": {"Vzz_1e21_V_per_m2": 3.58, "asymmetry": 0.09, "isotope": "2H", "quadrupole_coupling_size_MHz": 0.247, "highest_NQR_line_MHz": 0.191}, "H6": {"Vzz_1e21_V_per_m2": 2.75, "asymmetry": 0.08, "isotope": "2H", "quadrupole_coupling_size_MHz": 0.19, "highest_NQR_line_MHz": 0.146}, "H7": {"Vzz_1e21_V_per_m2": 1.93, "asymmetry": 0.18, "isotope": "2H", "quadrupole_coupling_size_MHz": 0.134, "highest_NQR_line_MHz": 0.106}, "H8": {"Vzz_1e21_V_per_m2": 2.83, "asymmetry": 0.06, "isotope": "2H", "quadrupole_coupling_size_MHz": 0.196, "highest_NQR_line_MHz": 0.15}, "H9": {"Vzz_1e21_V_per_m2": 2.88, "asymmetry": 0.07, "isotope": "2H", "quadrupole_coupling_size_MHz": 0.199, "highest_NQR_line_MHz": 0.153}, "H10": {"Vzz_1e21_V_per_m2": 2.88, "asymmetry": 0.07, "isotope": "2H", "quadrupole_coupling_size_MHz": 0.199, "highest_NQR_line_MHz": 0.153}, "H11": {"Vzz_1e21_V_per_m2": 2.86, "asymmetry": 0.08, "isotope": "2H", "quadrupole_coupling_size_MHz": 0.197, "highest_NQR_line_MHz": 0.152}, "H12": {"Vzz_1e21_V_per_m2": 2.79, "asymmetry": 0.09, "isotope": "2H", "quadrupole_coupling_size_MHz": 0.193, "highest_NQR_line_MHz": 0.149}, "H13": {"Vzz_1e21_V_per_m2": 2.85, "asymmetry": 0.05, "isotope": "2H", "quadrupole_coupling_size_MHz": 0.197, "highest_NQR_line_MHz": 0.15}, "H14": {"Vzz_1e21_V_per_m2": 2.89, "asymmetry": 0.05, "isotope": "2H", "quadrupole_coupling_size_MHz": 0.2, "highest_NQR_line_MHz": 0.152}, "H15": {"Vzz_1e21_V_per_m2": 2.87, "asymmetry": 0.07, "isotope": "2H", "quadrupole_coupling_size_MHz": 0.199, "highest_NQR_line_MHz": 0.152}, "Ni": {"Vzz_1e21_V_per_m2": -4.56, "asymmetry": 0.13, "isotope": "61Ni", "quadrupole_coupling_size_MHz": 17.8, "highest_NQR_line_MHz": 8.95}, "C1": {"Vzz_1e21_V_per_m2": 2.34, "asymmetry": 0.46}, "C2": {"Vzz_1e21_V_per_m2": 3.6, "asymmetry": 0.39}, "C3": {"Vzz_1e21_V_per_m2": 2.7, "asymmetry": 0.29}, "C4": {"Vzz_1e21_V_per_m2": 3.04, "asymmetry": 0.84}, "C5": {"Vzz_1e21_V_per_m2": 3.11, "asymmetry": 0.04}, "C6": {"Vzz_1e21_V_per_m2": 2.98, "asymmetry": 0.13}, "C7": {"Vzz_1e21_V_per_m2": 2.85, "asymmetry": 0.43}, "C8": {"Vzz_1e21_V_per_m2": 3.01, "asymmetry": 0.75}, "C9": {"Vzz_1e21_V_per_m2": 3.71, "asymmetry": 0.77}, "C10": {"Vzz_1e21_V_per_m2": 2.71, "asymmetry": 0.18}, "C11": {"Vzz_1e21_V_per_m2": 2.8, "asymmetry": 0.13}, "C12": {"Vzz_1e21_V_per_m2": 3.64, "asymmetry": 0.18}, "C13": {"Vzz_1e21_V_per_m2": 2.72, "asymmetry": 0.15}, "C14": {"Vzz_1e21_V_per_m2": 1.98, "asymmetry": 0.79}, "C15": {"Vzz_1e21_V_per_m2": 3.21, "asymmetry": 0.12}, "C16": {"Vzz_1e21_V_per_m2": 3.17, "asymmetry": 0.13}, "C17": {"Vzz_1e21_V_per_m2": 3.12, "asymmetry": 0.45}, "O1": {"Vzz_1e21_V_per_m2": -10.9, "asymmetry": 0.93, "isotope": "17O", "quadrupole_coupling_size_MHz": 6.75, "highest_NQR_line_MHz": 1.81}, "O2": {"Vzz_1e21_V_per_m2": -13.8, "asymmetry": 0.7, "isotope": "17O", "quadrupole_coupling_size_MHz": 8.56, "highest_NQR_line_MHz": 2.38}, "O3": {"Vzz_1e21_V_per_m2": -12.7, "asymmetry": 0.51, "isotope": "17O", "quadrupole_coupling_size_MHz": 7.87, "highest_NQR_line_MHz": 2.26}, "O4": {"Vzz_1e21_V_per_m2": -11.6, "asymmetry": 0.86, "isotope": "17O", "quadrupole_coupling_size_MHz": 7.2, "highest_NQR_line_MHz": 1.95}, "O5": {"Vzz_1e21_V_per_m2": -13.3, "asymmetry": 0.41, "isotope": "17O", "quadrupole_coupling_size_MHz": 8.24, "highest_NQR_line_MHz": 2.4}, "O6": {"Vzz_1e21_V_per_m2": 12.2, "asymmetry": 0.12, "isotope": "17O", "quadrupole_coupling_size_MHz": 7.56, "highest_NQR_line_MHz": 2.26}}}, "ground_state": {"method": "r²SCAN+rVV10", "program": "our DFT code", "energy_above_hull_meV_per_atom": 165, "magnetic_order": "ferromagnetic", "kind_of_order_is_decided_in_this_method": false}, "notes_on_the_results": {"notes": ["By Löwdin's projections, N's p orbital along the axis of Vzz holds 1.55 electrons, and the two across it 1.19 each on average. These counts move charge from anions to cations, so they compare only between sites with like neighbours, and to about 0.03 electron. In our tests such counts followed large changes of a gradient, but not always those of about 10%.", "Where the asymmetry is near 1, Vzz's sign and axis say little.", "The remaining notes are on the crystal's structure and ground state.", "The magnetic order is undecided, since the lowest states are too close to rank with confidence. The spins lie 9.2 Å or more apart and hardly couple, so they would be paramagnetic at all but the lowest temperatures."]}, "run_times": {"this_property": ["Our DFT code, r²SCAN+rVV10 single point with electric field gradients (79 atoms, 4×4×4 k-mesh, spin-polarised): 2.8 min on 16 vCPUs (AMD EPYC).", "Our DFT code, r²SCAN+rVV10 single point (79 atoms, 4×4×4 k-mesh, spin-polarised): 2.7 min on 16 vCPUs (AMD EPYC).", "Together these used 88 vCPU-minutes."]}}